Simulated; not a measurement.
{"formula": "C10H10O7", "space_group": "P-1", "property": "refractive index and optical absorption", "method": {"name": "r²SCAN+rVV10 by independent particles, moved to HSE06's gap, without excitons, local fields, phonons or spin–orbit coupling", "program": "dft", "known_error": "In our tests on three crystals of molecules or rare-gas atoms the refractive index was 6 to 9% too high, partly because their relaxed cells are denser than the measured ones."}, "notes": ["Local fields, which are strong in a molecule or a molecular ion, would lower the index most along its bonds, and can halve the birefringence, though they hardly changed a carbonate's.", "The onsets rest on HSE06's gap, which is too narrow in such crystals, and leave out excitons, which lower a real edge and so take back much of that error, or reverse it. In our two tests, that gap lay 0.3 and 0.4 eV above the measured edge of absorption.", "Coordinates of k are in the reciprocal axes of the conventional cell.", "The remaining notes are on the crystal's structure and ground state.", "In a crystal of molecules, the gap in r²SCAN+rVV10 was typically 35 to 45% narrower than by G₀W₀ in our tests."], "values": {"refractive_index_at_long_wavelengths": 1.71, "electronic_permittivity": 2.93, "refractive_index_at_589_nm": 1.75, "refractive_index_at_589_nm_by_polarisation": {"at 39° from a": 1.47, "at 25° from b": 1.87, "at 51° from a": 1.88}, "birefringence_at_long_wavelengths": 0.371, "birefringence_at_589_nm": 0.413, "abbe_number": 24, "onset_of_direct_absorption_at_1_per_μm_eV": 4.76, "onset_above_band_gap_eV": 0.22, "onset_of_direct_absorption_at_10_per_μm_eV": 4.85, "direct_absorption_at_589_nm_per_μm": 0, "efficiency_of_an_ideal_solar_cell_0.5_μm_thick_by_direct_absorption_percent": 0.0}, "structure": {"cell": {"a": 7.539, "b": 8.852, "c": 8.822, "alpha": 113.43, "beta": 108.89, "gamma": 95.63}, "sites": [["C", "2i", 0.005, 0.3053, 0.3101], ["C", "2i", 0.0553, 0.6109, 0.7948], ["C", "2i", 0.0593, 0.546, 0.2504], ["C", "2i", 0.1798, 0.3811, 0.4609], ["C", "2i", 0.1833, 0.146, 0.9284], ["C", "2i", 0.2331, 0.6219, 0.4023], ["C", "2i", 0.2492, 0.6845, 0.9467], ["C", "2i", 0.2485, 0.3036, 0.5834], ["C", "2i", 0.293, 0.5397, 0.5077], ["C", "2i", 0.3485, 0.7911, 0.4499], ["H", "2i", 0.0124, 0.6121, 0.1707], ["H", "2i", 0.0268, 0.1202, 0.8578], ["H", "2i", 0.0876, 0.8146, 0.7229], ["H", "2i", 0.1884, 0.1234, 0.6412], ["H", "2i", 0.2128, 0.0864, 0.0181], ["H", "2i", 0.2465, 0.284, 0.0071], ["H", "2i", 0.4016, 0.0987, 0.8579], ["H", "2i", 0.4249, 0.6283, 0.1199], ["H", "2i", 0.4254, 0.5992, 0.6284], ["H", "2i", 0.4226, 0.0295, 0.3802], ["O", "2i", 0.1326, 0.161, 0.5431], ["O", "2i", 0.2601, 0.0736, 0.7945], ["O", "2i", 0.2954, 0.5811, 0.0178], ["O", "2i", 0.3001, 0.8605, 0.3519], ["O", "2i", 0.3534, 0.8242, 0.9955], ["O", "2i", 0.4047, 0.3745, 0.7142], ["O", "2i", 0.497, 0.1417, 0.3987]], "relaxed_in": "r²SCAN+rVV10", "starting_structure": "a measured one from the Crystallography Open Database"}, "ground_state": {"method": "r²SCAN+rVV10", "program": "dft", "energy_above_hull_meV_per_atom": 152, "magnetic_order": "none"}, "notes_on_the_results": {"notes": ["Every transition is moved up by 0.93 eV, which makes the least direct gap 4.70 eV, as in HSE06. The band gap in HSE06 is 4.54 eV, and without phonons nothing is absorbed between the two.", "The transition across r²SCAN+rVV10's least direct gap, at the zone-boundary point k = (0, 0.5, 0), is weak: its Kane energy 2|p|²/m is 0.08 eV, as a mean over polarisations. That is summed over the 2 transitions within about 0.03 eV of the lowest. The first transition at that point whose mean Kane energy is 1 eV or more lies 0.49 eV higher.", "Some polarisation reaches 1 per μm at 4.71 eV, and at 4.85 eV all of them do, a spread of 0.14 eV. The first polarisation lies at 54° from c and the last at 42° from a, 84° apart.", "Up to 12 eV, the mean ε₂, smoothed by 0.1 eV, has peaks of 6.1 at 5.4 eV, 2.2 at 6.4 eV, 0.76 at 7.7 eV and 1.5 at 10.1 eV.", "The remaining notes are on the crystal's structure and ground state.", "Its volume ends 6% smaller than in the measured structure from which it began. The calculation leaves out thermal and zero-point expansion."]}, "run_times": {"this_property": ["HSE06 single point with band energies (54 atoms, 12 k-points, bands at 7 k-points): 45 s on 16 vCPUs (Intel Xeon).", "r²SCAN+rVV10 single point with independent-particle optics (54 atoms, 36 k-points, 216 bands, k·p interpolation between the k-points): 52 s on 16 vCPUs (Intel Xeon).", "r²SCAN+rVV10 single point with independent-particle optics (54 atoms, 36 k-points, 1 k-point for the optics, 80 empty bands): 33 s on 16 vCPUs (Intel Xeon).", "Together these used 35 vCPU-minutes."]}}